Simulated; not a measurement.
{"formula": "Ca2Fe2O5", "space_group": "Pnma", "property": "relaxed structure and ground state", "method": {"name": "LDA", "program": "dft", "in_general": "The crystal is relaxed with density functional theory in a plane-wave PAW code, using LDA, the local density approximation, with spin. DFT starts from a learned potential's guess (PET-MAD or PET-OMat) where that lies near the starting structure, and from the starting structure too where the guess goes far. A few collinear magnetic orders are tried wherever a moment survives, and the relaxation keeps the starting symmetry unless such an order lowers it. All this is at 0 K, for perfectly ordered crystals, without zero-point energy, spin–orbit coupling, a Hubbard U or long-range dispersion forces.", "caveats": ["The ground state's runs didn't search the filling of the open d or f shell, so a state of lower energy, perhaps with a gap, may have been missed.", "Its PAW files were made for PBE, and in tests two programs' LDA formation energies typically differed by 0.01 eV per atom, and by 0.02 in oxides."]}, "values": {"volume_Å3_per_atom": 11.18, "density_g_per_cm3": 4.49, "formation_energy_eV_per_atom": -2.337, "band_gap_eV": 0.0, "magnetic_order": "antiferromagnetic", "net_spin_moment_μB_per_formula_unit": 0.0, "largest_atomic_spin_moment_μB": 2.97}, "structure": {"cell": {"a": 5.155, "b": 14.615, "c": 5.342}, "sites": [["Ca", "8d", 0.008, 0.1072, 0.4783], ["Fe", "4a", 0, 0, 0], ["Fe", "4c", 0.0535, 0.25, 0.9379], ["O", "4c", 0.4079, 0.25, 0.8811], ["O", "8d", 0.0163, 0.6363, 0.9424], ["O", "8d", 0.2476, 0.5116, 0.2526]], "relaxed_in": "LDA", "starting_structure": "a measured one from the Crystallography Open Database", "before_relaxation": {"space_group": "Pnma", "cell": {"a": 5.425, "b": 14.784, "c": 5.593}, "sites": [["Ca", "8d", 0.0184, 0.1079, 0.4769], ["Fe", "4a", 0, 0, 0], ["Fe", "4c", 0.0538, 0.25, 0.9346], ["O", "4c", 0.4035, 0.25, 0.8797], ["O", "8d", 0.0267, 0.641, 0.9226], ["O", "8d", 0.2371, 0.5162, 0.2625]]}}, "measured": ["Measured at 300 K: a = 5.425 Å, b = 14.784 Å and c = 5.593 Å (Kagomiya et al., Physical Chemistry Chemical Physics, 2017; COD 7229416). The relaxed volume is 10.3% smaller. In the measured cell, the relaxed fractional coordinates put every atom within 0.15 Å of its measured place."], "notes_on_the_results": {"notes": ["Relaxed Ca₂Fe₂O₅: space group Pnma, 36 atoms in the primitive cell, 11.18 Å³ per atom, 4.49 g/cm³", "Neighbours: Ca has 8 O at 2.28 to 2.74 Å [1 more O at 3.13 Å]. Fe1 has 6 O (2 at 1.86, 2 at 1.87 and 2 at 2.02 Å) [FeO₆ octahedron]. Fe2 has 4 O (2 at 1.82, 1 at 1.85 and 1 at 1.86 Å) [FeO₄ tetrahedron, angles 104 to 132°]. O1 has 2 Fe at 1.85 and 1.86 Å (123° apart) and 2 Ca at 2.28 Å. O2 has 2 Fe at 1.82 and 2.02 Å (147° apart) and 3 Ca (1 at 2.29, 1 at 2.50 and 1 at 2.74 Å). O3 has 2 Fe at 1.86 and 1.87 Å (169° apart) and 4 Ca at 2.38 to 2.52 Å. The shortest Ca–Fe distance is 2.98 Å, Ca–Ca 3.14 Å and Fe–Fe 3.27 Å.", "Formation energy: −2.337 eV per atom, from fcc Ca (space group Fm-3m), hcp Fe (space group P6_3/mmc; LDA puts this form 160 meV per atom lower than bcc Fe) and O₂ molecules.", "Magnetism: antiferromagnetic, with no net moment. Spins are opposed in all of the Fe2–Fe2 pairs at 3.27 Å and in half of the Fe1–Fe2 pairs at 3.68 Å. The pairs that O bridges at over 140° are Fe–O–Fe at 3.68 Å (147°), half opposed; and Fe–O–Fe at 3.71 Å (169°), all parallel. The moments within atomic spheres, whose radii are about 0.4 of each atom's shortest bond and so grow with it, are Fe1 ±2.62 and ±1.66; Fe2 ±2.97; O2 ±0.17 and ±0.13; O3 ±0.12 μB.", "This is the lowest state found from 53 collinear starts. On one structure close to the final one, rougher runs with fewer k-points give the states these energies in meV per Fe, by the share of pairs that are opposed: this order (all of Fe2–Fe2 at 3.27 Å, half of Fe1–Fe2 at 3.68 Å, none of Fe1–Fe1 at 3.71 Å, all at 7.31 Å and none of Fe2–Fe2 at 7.36 Å), −228; all of Fe2–Fe2 at 3.27 Å, half of Fe1–Fe2 at 3.68 Å, none of Fe1–Fe1 at 3.71 Å, none at 7.31 Å and none of Fe2–Fe2 at 7.36 Å, −228; all of Fe2–Fe2 at 3.27 Å, half of Fe1–Fe2 at 3.68 Å, none of Fe1–Fe1 at 3.71 Å, all at 7.31 Å and all of Fe2–Fe2 at 7.36 Å, −206; all of Fe2–Fe2 at 3.27 Å, all of Fe1–Fe2 at 3.68 Å, all of Fe1–Fe1 at 3.71 Å, none at 7.31 Å and none of Fe2–Fe2 at 7.36 Å, −106; parallel, 0. With each relaxed and with the full k-points, this state lies 196 meV per Fe below parallel spins. The list leaves out further states, from −102 up.", "This order shifts atoms by up to 0.08 Å, which is averaged out in the structure above. Before that averaging, half of Fe1 has 6 O (2 at 1.86, 2 at 1.87 and 2 at 1.95 Å) and half has 6 O (4 at 1.87 and 2 at 2.09 Å).", "Band gap (LDA): none, so it is a metal. The density of states at the Fermi level, averaged over about 0.1 eV, is 0.22 per eV per atom."]}, "run_times": {"this_calculation": ["The learned potential PET-OMat, first guess at the structure, which DFT may not use (36 atoms): 10 s on 4 vCPUs (AMD EPYC).", "LDA single point, 9 runs (36 atoms): from 12 s (50 k-points, light settings) to 2.2 min (50 k-points, spin-polarised, light settings) on 4 vCPUs, summing to 8.7 min.", "LDA single point, 60 runs (spin-polarised): from 14 s to 9.6 min (both of those: 36 atoms, 50 k-points, light settings) on 16 vCPUs, summing to 2.2 h.", "LDA relaxation, 10 runs: from 81 s (36 atoms, 100 k-points, 9 steps) to 44 min (72 atoms, 60 k-points, spin-polarised, 16 steps) on 16 vCPUs, summing to 1.9 h.", "LDA relaxation (36 atoms, 100 k-points, spin-polarised, 13 steps): 31 min on 32 vCPUs (AMD EPYC).", "LDA single point, with its SCF unconverged (36 atoms, 50 k-points, spin-polarised, light settings): 3.1 min on 16 vCPUs (Intel Xeon).", "LDA relaxation, with its SCF unconverged (36 atoms, 100 k-points, spin-polarised, 1 step): 8.5 min on 16 vCPUs (AMD EPYC).", "LDA single point with band energies (36 atoms, 240 k-points, bands at 286 k-points, spin-polarised): 15 min on 16 vCPUs (Intel Xeon).", "Together these used 90 vCPU-hours."]}}